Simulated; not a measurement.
{"formula": "Lu3Mn3Ga2Si", "space_group": "P-62m", "property": "a calculation that gave no result", "of": {"calculation": "magnetocrystalline anisotropy", "settings": {"functional": "r2SCAN", "self-consistent": false}}, "method": {"name": "magnetocrystalline anisotropy, for the crystal as relaxed in r²SCAN", "program": "dft"}, "notes": ["The remaining notes are on the crystal's structure and ground state.", "r²SCAN can give a metal moments that are too large, or that the real one lacks, and can choose the wrong order.", "r²SCAN's large moments on Mn made several metals' volumes over 5% too large in our tests."], "caution": "The crystal's structure or ground state is in some doubt; see the notes after the results.", "structure": {"cell": {"a": 6.936, "c": 4.05}, "sites": [["Lu", "3f", 0.4168, 0, 0], ["Mn", "3g", 0.7682, 0, 0.5], ["Ga", "2d", "1/3", "2/3", 0.5], ["Si", "1a", 0, 0, 0]], "relaxed_in": "r²SCAN", "starting_structure": "a measured one from the Crystallography Open Database"}, "ground_state": {"method": "r²SCAN", "program": "dft", "energy_above_hull_meV_per_atom": 14, "magnetic_order": "antiferromagnetic"}, "notes_on_the_results": {"notes": ["The anisotropy is not settled, since the spins' response to spin–orbit coupling comes out unstable. An unstable response may be the method's fault, or the calculated collinear order may be no minimum.", "The remaining notes are on the crystal's structure and ground state.", "A non-collinear magnetic order, of which none was calculated, is likely to be lower.", "In its magnetic order, a distortion strains the crystal by up to 0.4% and shifts atoms by up to 0.03 Å, which is averaged out in the structure that is given."]}, "run_times": {"this_calculation": ["r²SCAN single point with force-theorem magnetic anisotropy, stopped by an error, 3 runs (18 atoms, 150 k-points, spin-polarised): 4.8 to 8.2 min each on 16 vCPUs (AMD EPYC), summing to 18 min."]}}